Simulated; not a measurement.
{"formula": "C8H8Br2N2OSTe", "space_group": "P-1", "property": "refractive index and optical absorption", "method": {"name": "r²SCAN+rVV10 by independent particles, moved to HSE06's gap, without excitons, local fields, phonons or spin–orbit coupling", "program": "dft", "known_error": "In our tests on three crystals of molecules or rare-gas atoms the refractive index was 6 to 9% too high, partly because their relaxed cells are denser than the measured ones."}, "notes": ["Local fields, which are strong in a molecule or a molecular ion, would lower the index most along its bonds, and can halve the birefringence, though they hardly changed a carbonate's. If p, d or f levels of Te form a band edge, spin–orbit coupling mixes them, which can brighten a weak or forbidden transition, though not one that parity forbids, and can shrink the spread between polarisations.", "The onsets rest on HSE06's gap, which is too narrow in such crystals, and leave out excitons, which lower a real edge and so take back much of that error, or reverse it. In our two tests, that gap lay 0.3 and 0.4 eV above the measured edge of absorption.", "Coordinates of k are in the reciprocal axes of the conventional cell."], "caution": "The crystal's structure or ground state is in some doubt; see the notes after the results.", "structure": {"cell": {"a": 6.798, "b": 8.319, "c": 11.778, "alpha": 100.67, "beta": 104.87, "gamma": 109.59}, "sites": [["C", "2i", 0.0953, 0.2676, 0.3933], ["C", "2i", 0.0944, 0.342, 0.2941], ["C", "2i", 0.1962, 0.3753, 0.5118], ["C", "2i", 0.1922, 0.5217, 0.3146], ["C", "2i", 0.2092, 0.1261, 0.9008], ["C", "2i", 0.2989, 0.6426, 0.4364], ["C", "2i", 0.3027, 0.5659, 0.5406], ["C", "2i", 0.387, 0.6835, 0.927], ["H", "2i", 0.0154, 0.2537, 0.2008], ["H", "2i", 0.015, 0.1241, 0.374], ["H", "2i", 0.0324, 0.046, 0.8774], ["H", "2i", 0.228, 0.2457, 0.8714], ["H", "2i", 0.2935, 0.0521, 0.861], ["H", "2i", 0.2871, 0.627, 0.8297], ["H", "2i", 0.3364, 0.7787, 0.9761], ["H", "2i", 0.3827, 0.5775, 0.9699], ["O", "2i", 0.3287, 0.0316, 0.1015], ["N", "2i", 0.3941, 0.8174, 0.4639], ["N", "2i", 0.4015, 0.6757, 0.6527], ["Te", "2i", 0.4785, 0.0729, 0.3534], ["S", "2i", 0.3338, 0.1985, 0.0655], ["Br", "2i", 0.1846, 0.6126, 0.1782], ["Br", "2i", 0.1974, 0.273, 0.6423]], "relaxed_in": "r²SCAN+rVV10", "starting_structure": "a measured one from the Crystallography Open Database"}, "values": {"refractive_index_at_long_wavelengths": 2.07, "electronic_permittivity": 4.3, "refractive_index_at_589_nm": 2.39, "refractive_index_at_589_nm_by_polarisation": {"at 4° from a": 1.8, "at 13° from c": 2.41, "nearly perpendicular to the ac plane": 2.85}, "birefringence_at_long_wavelengths": 0.593, "birefringence_at_589_nm": 1.049, "abbe_number": null, "onset_of_direct_absorption_at_1_per_μm_eV": 2.38, "onset_above_band_gap_eV": 0.22, "onset_of_direct_absorption_at_10_per_μm_eV": 2.39, "direct_absorption_at_589_nm_per_μm": 0, "efficiency_of_an_ideal_solar_cell_0.5_μm_thick_by_direct_absorption_percent": 13.3}, "ground_state": {"method": "r²SCAN+rVV10", "program": "dft", "energy_above_hull_meV_per_atom": 396, "magnetic_order": "none"}, "notes_on_the_results": {"notes": ["Every transition is moved up by 0.54 eV, which makes the least direct gap 2.38 eV, as in HSE06. The band gap in HSE06 is 2.16 eV, and without phonons nothing is absorbed between the two.", "The transition across r²SCAN+rVV10's least direct gap, at the zone-boundary point k = (−0.5, 0.5, 0.5), is forbidden or nearly so: its Kane energy 2|p|²/m is under 0.01 eV. The first transition at that point whose mean Kane energy is 1 eV or more lies 0.61 eV higher. But absorption is strong just above that gap, so the transition across the least direct gap doesn't describe the edge.", "Some polarisation reaches 1 per μm at 2.38 eV, and at 2.50 eV all of them do, a spread of 0.12 eV. The first polarisation lies nearly perpendicular to the ac plane and the last at 11° from c, 89° apart.", "Up to 9 eV, the mean ε₂, smoothed by 0.1 eV, has peaks of 4.8 at 2.9 eV, 3.2 at 5.4 eV and 3.4 at 6.7 eV.", "The mean index rises by 0.3153 from 656 to 486 nm, for an Abbe number of 4.4, which doesn't count, since the crystal absorbs at or near those wavelengths.", "Sunlight (AM1.5G) offers 11.3 mA/cm² above the band gap of 2.16 eV, of which a film 500 nm thick on a mirror, with no reflection at its front, absorbs 7.8 by direct transitions. With only the radiative loss of a perfect absorber with that gap, a film's efficiency would be 13.3%.", "The remaining notes are on the crystal's structure and ground state.", "In our tests on crystals of molecules, so narrow a gap in r²SCAN+rVV10 was typically 25 to 40% narrower than HSE06's, which may itself be too narrow."]}, "run_times": {"this_property": ["HSE06 single point with band energies (46 atoms, 18 k-points, bands at 6 k-points): 45 s on 32 vCPUs (Intel Xeon).", "r²SCAN+rVV10 single point with independent-particle optics (46 atoms, 40 k-points, 220 bands, k·p interpolation between the k-points): 73 s on 16 vCPUs (Intel Xeon).", "r²SCAN+rVV10 single point with independent-particle optics (46 atoms, 40 k-points, 1 k-point for the optics, 63 empty bands): 42 s on 16 vCPUs (Intel Xeon).", "Together these used 55 vCPU-minutes."]}}